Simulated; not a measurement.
{"formula": "MgIrSn3", "space_group": "C2/m", "property": "Mössbauer parameters", "of": {"nucleus": "119Sn"}, "method": {"name": "r²SCAN", "program": "dft", "known_error": "In our tests its isomer shifts missed 27 measured ones by 0.12 mm/s on average, and its splittings were typically a quarter off, and too large for tin(II)."}, "notes": ["The parameters are for atoms at rest. Velocities are for the γ ray of 23.87 keV. The splitting has the sign of eQVzz, for the excited level's tabulated quadrupole moment Q of −132 mb (Stone, IAEA, INDC(NDS)-0833, 2021). A site's number counts its element's sites in the structure's order.", "The isomer shift is against CaSnO₃ or SnO₂, from the density at the nucleus by a straight line that is fitted to the measured shifts of 27 sites. How well it ranks similar crystals hasn't been tested.", "Spin–orbit coupling is left out, which can move the gradients at and beside Ir and Sn. In our tests it moved some heavy elements' by next to nothing, and Bi's in Bi₂Se₃ by over half.", "The remaining notes are on the crystal's structure and ground state.", "r²SCAN puts grey tin, the reference for Sn, about 0.1 eV per atom too far below white tin, the metal (against the real difference in Mehl et al., arXiv:2010.07168). So a metal's formation energy can be about 0.1 eV too high for each Sn atom, as our fit to measured intermetallics also finds, with a wide scatter. That changes its energy above the hull only where elemental Sn is a competing phase."], "structure": {"cell": {"a": 9.937, "b": 8.609, "c": 6.658, "beta": 125.71}, "sites": [["Mg", "4i", 0.0554, 0, 0.2509], ["Ir", "4i", 0.2655, 0, 0.1217], ["Sn", "4i", 0.4084, 0, 0.6377], ["Sn", "8j", 0.2014, 0.1977, 0.7466]], "relaxed_in": "r²SCAN", "starting_structure": "a calculated one from the Alexandria database"}, "values": {"sites": {"Sn1": {"isomer_shift_mm_per_s": 2.28, "quadrupole_splitting_mm_per_s": 1.38, "Vzz_1e21_V_per_m2": -16.0, "asymmetry": 0.52, "Vzz_axis": "towards a neighbouring Mg"}, "Sn2": {"isomer_shift_mm_per_s": 2.09, "quadrupole_splitting_mm_per_s": -1.31, "Vzz_1e21_V_per_m2": 15.1, "asymmetry": 0.52, "Vzz_axis": "at 88° to its shortest bond (to Ir)"}}, "mean_isomer_shift_mm_per_s": 2.15}, "ground_state": {"method": "r²SCAN", "program": "dft", "energy_above_hull_meV_per_atom": 87, "magnetic_order": "none"}, "notes_on_the_results": {"notes": ["By Löwdin's projections, Sn1's valence shell holds 1.57 s and 2.59 p electrons, of which the p orbital along the axis of Vzz holds 1.01 electrons, and the two across it 0.79 each on average; Sn2's valence shell holds 1.54 s and 2.76 p electrons, of which the p orbital along the axis of Vzz holds 0.86 electrons, and the two across it 0.95 each on average. These counts move charge from anions to cations, so they compare only between sites with like neighbours, and to about 0.03 electron. In our tests such counts followed large changes of a gradient, but not always those of about 10%. In a few test crystals an s electron was worth about +3.6 mm/s of shift, and a p electron −0.4."]}, "run_times": {"this_property": ["r²SCAN single point with electric field gradients, 2 runs (10 atoms): 23 s (810 k-points) and 29 s (1,859 k-points) on 16 vCPUs (AMD EPYC).", "r²SCAN single point (10 atoms, 360 k-points): 12 s on 16 vCPUs (AMD EPYC).", "Together these used 17 vCPU-minutes."]}}